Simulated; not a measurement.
{"fragment": "Ir(acac)(CO)2", "formula": "IrC7H7O4", "covered_by": "Cl*, 10 in the cell, or 6.4 a nm²", "abbreviations": {"acac": "acetylacetonate, C5H7O2"}, "face": "IrSi(011)", "about": "Part of a network of reactions for the thermal atomic layer deposition of IrSi on itself. The slab was cut from the crystal at rev-vdW-DF2's lattice (a = 5.556, b = 3.295, c = 6.265 Å), and is 7.4 Å thick, with its lowest 50% of atoms held and Si outermost. In rev-vdW-DF2 it had the lowest surface energy, by only 1 to 3%, of 38 endings of 9 low-index faces that aren't polar, each in its smallest cell, at chemical potentials midway between those of the film's equilibria with its two neighbouring solids. In rev-vdW-DF2's tests of this slab with Cl, CO and an adatom, a finer k-mesh than the energies' moved an energy of adsorption by up to 0.03 eV (1.6%), and more held layers by 0.07 eV (4.1%), where the percentages are of those energies' mean size.", "method": "Plane-wave PAW DFT in our DFT code. rev-vdW-DF2 made the structures and vibrations, from starts that learned potentials proposed, and r²SCAN+rVV10, optB88-vdW and RPBE are single points on those structures. optB88-vdW is close kin to rev-vdW-DF2, so their agreement shows little. RPBE has no dispersion, so it binds large fragments too weakly, to the slab and to each other. A star marks what is adsorbed. Energies are electronic, with no zero-point energy unless they say so. PET-MAD ran with D3 dispersion. The slab is Ir48Si48, with its lowest 48 atoms held, in a cell of 1.57 nm² by 27.5 Å, with a dipole correction. Its k-mesh is 2×2 shifted for structures and 2×2 shifted for energies, which are extrapolated from a Gaussian smearing of 0.2 eV. Each energy had a search for lower electronic states. rev-vdW-DF2's also tested for a magnet, and the other methods have spin only where it found one. In a bond or a structure the slab's atoms are marked (s) and the layer's (l), and z is from the slab's highest atom under the layer alone. Atoms count as bonded within 1.22 times the sum of their covalent radii plus 0.1 Å, and hollows of different stacking aren't told apart. Wavenumbers are with the slab held still, so by the reduced mass the stretch of a bond to one of its atoms is too low, by up to about half where that atom is much the lighter. The layer is held still too, so the stretch of a heavy atom's bond to one of its light atoms can be several times too low. The layer's copies are spectators, and whatever the equation names is added to them. Every structure has that same count, which stay whole on the slab but are arranged anew, and its energy is taken against the layer alone, as its own search arranged it, which needn't be the lowest way. What is added can squeeze the spectators into the rest of a small cell, which can cost more than on a wide face at this coverage. Only a metal atom that is added, bare or in a complex, may bond to spectators, and not if one of its ligands is their like. Any other bond to one counts as another species, and so as another step. Whether such a layer would form, or last at a process's temperature, isn't tested here.", "the_layer_alone_in_rev-vdW-DF2": {"copies_by_their_bonds": {"Cl to 1 Si": 8, "Cl to 2 Ir": 2}}, "known_errors": ["Against 9 binding energies of H, O and small molecules on Ru, Rh and Ir, derived from measurements, the mean absolute error was 0.33 eV (29% of the mean size) in rev-vdW-DF2, 0.49 (43%) in r²SCAN+rVV10, 0.33 (29%) in optB88-vdW and 0.29 (25%) in RPBE. In rev-vdW-DF2, all of them were too strong. RPBE's error is mostly that of NH₃ and two alkanes, which it binds too weakly or not at all. In rev-vdW-DF2, 7 differences between them of over 0.2 eV (0.61 on average) were 25% off, and 100% had the right sign. So rev-vdW-DF2 missed our pass mark (0.2 eV and 25%, with differences under 50% off and 85% right in sign). Trends between faces are barely tested. No measured case had a halogen, a precursor or a large ligand, or was on Mo or a compound.", "In all 26 whole reactions that were checked against tabulated enthalpies (of metal halides, carbonyls and RuO₄), all four methods put the way from the gaseous precursor to the film too far uphill, by a mean 1.6 to 1.9 eV a molecule (47% to 57% of the mean size). Their spread doesn't show this error, and how it's shared among the steps is unknown.", "That check is of clean faces. Among spectators only two values were checked, water's binding among O on Ru and CO's barrier to burning among O on Rh (with 0.44 of a layer, against the measured 0.5), and the mean absolute error was 0.18 eV (20% of the mean size) in rev-vdW-DF2, 0.33 (37%) in r²SCAN+rVV10, 0.18 (21%) in optB88-vdW and 0.27 (30%) in RPBE. These are too few for a pass.", "A lower arrangement may exist. A fragment that is no step's reactant has seldom had such a start.", "Of 161 random states and tops on covered faces, a search twice as long from another seed found one lower by over 0.1 eV for 29 (18%), by 1.12 eV at most, and only a higher one for 25. It found one for 1 of the 2 that had none.", "In 14 random cases with no spin in the narrower cells, VASP's r²SCAN+rVV10 gave the saddles' heights over their two ends within 0.008 eV of this program's on average (1.0% of their mean size), and 0.04 eV at worst."], "search": "The learned potential PET-MAD relaxed 56 starts, and then 32 changes to the lowest. The starts brought the free molecule down onto the layer or into a hole in it, or took its poses from the clean face, so a lower form may lie behind a barrier. Some were set aside, as it broke up (3 starts). Another learned potential relaxed the lowest again. DFT relaxed 5 of the proposed structures. The given state is from one that was taken from the path of a step.", "reaction": "Ir(acac)(CO)2(g) → Ir(acac)(CO)2*", "its_energy_eV": {"covered": {"rev-vdW-DF2": -1.24, "r²SCAN+rVV10": -1.65, "optB88-vdW": -1.32, "RPBE": 1.8, "range": "3.45 eV, 230% of their mean size (0.41 eV without RPBE)", "signs": "differ, but only by RPBE's"}, "clean": {"rev-vdW-DF2": -2.76, "r²SCAN+rVV10": -3.34, "optB88-vdW": -2.64, "RPBE": -0.68}}, "rise_from_the_clean_face_eV": {"rev-vdW-DF2": 1.52, "r²SCAN+rVV10": 1.69, "optB88-vdW": 1.32, "RPBE": 2.47, "range": "1.15 eV, 66% of their mean size (0.37 eV without RPBE)", "signs": "agree"}, "entrance": "PET-MAD pressed the molecule through the layer onto the slab and lifted it off in several ways, and DFT relaxed only the highest point of the lowest one or two, with the height of its centre held and springs that keep its bonds from stretching far, which can raise it. A point whose layer then moved by over 0.8 Å is passed over, so the easiest way in may be lower. It lay 4.9 Å from the slab, and at -0.12 eV against the free molecule in rev-vdW-DF2. So no clear barrier over the gas was seen, but the potential may hide one further in.", "in_rev-vdW-DF2": {"bonded": "Ir to 2 Ir and 1 Si; O to 1 Si; C to 1 Ir; Ir to a spectator's Cl", "bonded_on_the_clean_face": "Ir to 2 Ir and 1 Si; O to 1 Si (×2); C to 1 Ir and 1 Si", "bonds_to_the_slab_Å": {"Ir1–Si(s)": [2.36], "Ir1–Ir(s)": [2.72, 2.87], "O7–Si(s)": [1.67], "C18–Ir(s)": [2.01]}, "own_bonds_Å": {"C2–C6": 1.49, "C6–O7": 1.32, "C6–C8": 1.37, "C8–C10": 1.43, "C10–C11": 1.5, "Ir1–O15": 2.31, "C10–O15": 1.27, "Ir1–C16": 1.88, "C16–O17": 1.15, "Ir1–C18": 2.07, "C18–O19": 1.18}, "bader_charge_e": -0.9, "bader_charges_e": {"Ir1": 0.17, "C2": 0.03, "C6": 0.64, "O7": -1.37, "C8": -0.0, "C10": 0.84, "C11": 0.0, "O15": -1.12, "C16": 0.99, "O17": -1.09, "C18": 0.84, "O19": -1.08}, "work_function_eV": {"the_layer_alone": 6.0, "with_it": 5.2}, "to_the_nearest_spectators_Å": ["Ir1–Cl(l) 2.64", "H3–Cl(l) 2.76", "H5–Cl(l) 2.85"], "structure_Å": "Ir1 0.00 0.00 1.31; C2 5.47 -2.23 3.44; H3 5.84 -1.23 3.71; H4 5.42 -2.86 4.33; H5 6.18 -2.65 2.72; C6 4.12 -2.09 2.81; O7 4.14 -1.57 1.59; C8 2.97 -2.39 3.50; H9 3.11 -2.80 4.50; C10 1.63 -2.20 3.07; C11 0.53 -2.53 4.05; H12 0.92 -2.85 5.02; H13 -0.09 -3.33 3.62; H14 -0.13 -1.66 4.19; O15 1.34 -1.78 1.91; C16 -0.12 0.80 3.01; O17 -0.21 1.29 4.04; C18 1.83 0.94 1.15; O19 2.69 1.00 1.95; Ir(s) -0.31 -0.94 -1.23; Ir(s) 1.33 1.57 -0.69; Si(s) -1.34 1.62 0.25; Si(s) 3.80 -1.66 -0.05; Cl(l) -1.95 -1.67 1.92; Cl(l) 6.71 0.71 1.95; Cl(l) 5.29 -4.80 1.06"}, "doubts": ["Some of these results are doubtful; see the notes after them."], "notes_on_the_results": {"doubts": ["Ir(acac)(CO)2*, with the layer, moves an atom of the slab by about 0.79 Å, so it doesn't simply lie on the face as that was cut."]}, "run_times": ["a search for a fragment's layers with the learned potential PET-MAD (120 atoms): 4,595 s on 16 vCPUs (AMD EPYC).", "anneals by molecular dynamics, and relaxations with a learned potential, and not DFT (106 atoms): 112 s on one shared H100.", "relaxations with a learned potential, and not DFT, 2 runs (106 to 125 atoms): 2 s each on one shared H100.", "rev-vdW-DF2 relaxation of a slab in our DFT code, 10 runs (106 to 125 atoms): 121 to 652 s each on 16 vCPUs (AMD EPYC, Intel Xeon).", "rev-vdW-DF2 single point on a slab in our DFT code, with a search for lower electronic states, 7 runs (106 to 125 atoms): 66 to 901 s each on 16 vCPUs (AMD EPYC, Intel Xeon).", "a search for a fragment's poses with the learned potential PET-MAD (115 atoms): 2,144 s on 16 vCPUs (AMD EPYC).", "a search for a fragment's poses among spectators with the learned potential PET-MAD, 2 runs (125 atoms): 1,859 to 1,911 s each on 16 vCPUs (AMD EPYC, Intel Xeon).", "r²SCAN+rVV10 single point on a slab in our DFT code, with a search for lower electronic states, 4 runs (106 to 125 atoms): 179 to 620 s each on 16 vCPUs (AMD EPYC).", "optB88-vdW single point on a slab in our DFT code, with a search for lower electronic states, 4 runs (106 to 125 atoms): 46 to 92 s each on 16 vCPUs (AMD EPYC).", "RPBE single point on a slab in our DFT code, with a search for lower electronic states, 4 runs (106 to 125 atoms): 43 to 66 s each on 16 vCPUs (AMD EPYC, Intel Xeon).", "rev-vdW-DF2 force constants of an adsorbate by finite differences in our DFT code, 4 runs (125 atoms): 754 to 1,038 s each on 16 vCPUs (AMD EPYC, Intel Xeon).", "rev-vdW-DF2 relaxation with a molecule's height held in our DFT code, with the learned potential PET-MAD choosing the steps, 2 runs (125 atoms): 373 to 936 s each on 16 vCPUs (AMD EPYC, Intel Xeon)."]}